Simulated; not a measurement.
{"formula": "Sc3BS6", "space_group": "Cmc2_1", "property": "effective masses", "method": {"name": "r²SCAN without spin–orbit coupling or phonons, as the bare bands' conductivity masses, averaged over each edge's carriers at 300 K", "program": "The DFT code and BoltzTraP2 26.3.1", "known_error": "In our tests against HSE06 with spin–orbit coupling, r²SCAN's mean masses were 8% off for the electrons of 12 semiconductors and 13% off for the holes of nine, which were mostly too light."}, "notes": ["A carrier's mass is the harmonic mean over directions.", "The distance to the next band is the least at one k-point, among the states within 0.1 eV of the edge.", "Coordinates of k are in the reciprocal axes of the conventional cell.", "The remaining notes are on the crystal's structure and ground state.", "The gap in r²SCAN is typically 20 to 30% too narrow, by our tests."], "values": {"electron_mass_mₑ": 1.0, "electron_masses_by_direction_mₑ": {"along a": 0.45, "along b": 2.0, "along c": 3.6}, "electron_density_of_states_mass_mₑ": 1.9, "effective_density_of_conduction_states_at_300_K_per_cm3": 6.8e+19, "conduction_bottom_at": "near k = (0, 1, 0.12)", "distance_to_the_next_conduction_band_eV": 0.4, "hole_mass_mₑ": 0.82, "hole_masses_by_direction_mₑ": {"along a": 0.46, "along c": 1.0, "along b": 2.0}, "hole_density_of_states_mass_mₑ": 2.3, "effective_density_of_valence_states_at_300_K_per_cm3": 8.6e+19, "valence_top_at": "near k = (0, 0.33, 0)", "distance_to_the_next_valence_band_eV": 0.0}, "structure": {"cell": {"a": 10.067, "b": 12.442, "c": 5.943}, "sites": [["Sc", "4a", 0, 0.0966, 0], ["Sc", "8b", 0.1825, 0.4002, 0.1074], ["B", "4a", 0, 0.301, 0.6528], ["S", "4a", 0, 0.2912, 0.3291], ["S", "4a", 0, 0.4466, 0.7772], ["S", "8b", 0.1532, 0.237, 0.8007], ["S", "8b", 0.1637, 0.0353, 0.3029]], "relaxed_in": "r²SCAN", "starting_structure": "a calculated one from the Alexandria database"}, "ground_state": {"method": "r²SCAN", "program": "dft", "energy_above_hull_meV_per_atom": 94, "magnetic_order": "none"}, "run_times": {"this_property": ["r²SCAN single point with band energies, 6 runs (20 atoms, 32 k-points): from 10 s (bands at 33 k-points) to 40 s (bands at 320 k-points) on 16 vCPUs (AMD EPYC), summing to 2.5 min.", "r²SCAN single point with band energies (20 atoms, 32 k-points, bands at 2 k-points): 10 s on 4 vCPUs (AMD EPYC).", "BoltzTraP2, band interpolation and Boltzmann transport (20 atoms, 6 bands, 478 irreducible k-points): 12 s on 4 vCPUs (Intel Xeon).", "Together these used 42 vCPU-minutes."]}}